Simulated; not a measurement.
{"formula": "Ni2MnGa", "space_group": "Fm-3m", "property": "surface energy and work function", "of": {"face": "(1 1 1)", "termination": "half a plane of Mn, with Ni at 0.83 Å beneath it as cut"}, "method": {"name": "r²SCAN on a slab", "program": "dft", "known_error": "In our r²SCAN tests on four faces of Fe and Ni, work functions were 0.25 to 1.0 eV too low, and Fe's mean surface energy matched measurement; other magnets' are untested."}, "notes": ["The slab was started in the crystal's magnetic order, and no other was tried at the face.", "The surface stress is rough: in our test on one face of a metal, it went from 0.8 to 1.9 N/m with the mesh and the thickness.", "The moments are sizes, for each element's outermost atoms, however deep those lie. Each is within a sphere whose radius is about 0.4 of its atom's shortest bond, so a change in that bond at the face changes the value by that alone.", "The cut leaves half of one plane on each side, and a face that ends in a whole plane can have very different values.", "The cut breaks 27.8 Ni–Mn (2.50 Å), 20.8 Mn–Ga (2.88 Å), 20.8 Ni–Ni (2.88 Å) and 13.9 Ni–Ga (2.50 Å) bonds per nm², for the two new faces together.", "The slab is bare and stoichiometric. A learned potential (PET-OMat) chose its cut and starting positions, from which r²SCAN relaxed it. A reconstruction may have been missed, and no other thickness was tried.", "The remaining notes are on the crystal's structure and ground state.", "A real form can lie above another if it is made at high pressure or temperature. DFT can also misrank two forms, as r²SCAN puts rutile above anatase, and hcp Co above bcc.", "r²SCAN can give a metal moments that are too large, or that the real one lacks, and can choose the wrong order."], "caution": "The crystal's structure or ground state is in some doubt; see the notes after the results.", "values": {"surface_energy_J_per_m2": 2.06, "work_function_eV": 3.84, "tensile_surface_stress_averaged_over_directions_N_per_m": 1.6, "outer_atoms_move_out_from_slab_middle_A": {"Mn": -0.08}, "moment_within_spheres_of_topmost_atoms_μB": {"Mn": 4.01, "Ni": 0.43}, "their_moment_within_spheres_in_the_crystal_μB": {"Mn": 3.65, "Ni": 0.56}}, "structure": {"cell": {"a": 5.769}, "sites": [["Ni", "8c", 0.25, 0.25, 0.25], ["Mn", "4a", 0, 0, 0], ["Ga", "4b", 0.5, 0.5, 0.5]], "relaxed_in": "r²SCAN", "starting_structure": "a calculated one from the Materials Project", "slab": {"atoms": 32, "thickness_A": 13.3, "surface_cell": {"a": 4.08, "b": 7.07, "gamma": 90.0}}}, "ground_state": {"method": "r²SCAN", "program": "dft", "energy_above_hull_meV_per_atom": 11, "magnetic_order": "ferromagnetic"}, "notes_on_the_results": {"notes": ["Another cut of this face gives 1.93 J/m², as the mean of its two sides.", "Another cut of this face gives 1.99 J/m², as the mean of its two sides.", "The remaining notes are on the crystal's structure and ground state.", "The crystal lies 11 meV per atom above another structure of this formula, one from the Materials Project in space group I4/mmm."]}, "run_times": {"this_property": ["The learned potential PET-OMat, first guess at the structure, which DFT may not use (4 atoms): 10 s on 4 vCPUs (AMD EPYC).", "The learned potential PET-OMat, screening and relaxations of candidate slabs, 3 runs (at most 96 atoms): from 24 s (1 face) to 83 s (7 faces) on 16 vCPUs, summing to 2.2 min.", "r²SCAN relaxation in a fixed cell, 6 runs (spin-polarised, cell with vacuum, 4 steps): from 25 s (16 atoms, 81 k-points) to 1.9 min (32 atoms, 54 k-points) on 16 vCPUs (AMD EPYC), summing to 5.7 min.", "r²SCAN single point, 8 runs (spin-polarised): from 26 s (8 atoms, 2,300 k-points) to 2.5 min (32 atoms, 112 k-points, cell with vacuum) on 16 vCPUs (AMD EPYC), summing to 9.2 min.", "r²SCAN single point, 3 runs (4 atoms, spin-polarised): from 56 s (3,920 k-points) to 2.1 min (4,480 k-points) on 4 vCPUs (AMD EPYC), summing to 4.0 min.", "Together these used 4.8 vCPU-hours.", "These runs were for 6 cuts of its faces together."]}}